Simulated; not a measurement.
{"title": "H• breaking the Si–O back bond of (*O)₃SiF, from the O side, on α-cristobalite SiO₂(101) with 4.9 F per nm²", "sort": "a radical's attack on a back bond", "process": "chemical etching, by neutral molecules or atoms in a vacuum, with no ions, light or solvent", "equation": "(*O)₃SiF + H(g) → (*O)₂SiF• + *OH", "notation": "A star marks an atom that is bound to the rest of the solid, a dot a dangling bond, and (g) one molecule or atom in the gas.", "surface": "α-cristobalite SiO₂(101) with 4.9 F per nm².", "molecules": ["H, hydrogen atom"], "series": [{"series": "A radical breaks one of a surface atom's bonds (the surface: α-cristobalite SiO₂(101) with 4.9 F per nm²; the site: 1; the bond: to *O (a back bond); the atom's end groups: F; the atom's bonds to the solid: 3; the atom that the radical attacks: its neighbour)", "what_changes": "the etchant", "here": "H"}, {"series": "A radical breaks one of a surface atom's bonds (the etchant: H; the surface: α-cristobalite SiO₂(101) with 4.9 F per nm²; the site: 1; the bond: to *O (a back bond); the atom's end groups: F; the atom's bonds to the solid: 3)", "what_changes": "the atom that the radical attacks", "here": "its neighbour"}, {"series": "A radical breaks one of a surface atom's bonds (the etchant: H; the atom's end groups: F; the atom's bonds to the solid: 3; the atom that the radical attacks: its neighbour; the kind of bond: one to the solid)", "what_changes": "the surface and its site", "here": "α-cristobalite SiO₂(101) with 4.9 F per nm²; site 1; (*O)₃SiF; bond to *O (a back bond)"}, {"series": "A radical breaks one of a surface atom's bonds (the etchant: H; the surface: α-cristobalite SiO₂(101) with 4.9 F per nm²; the site: 1; the atom's end groups at first: F; the atom that the radical attacks: its neighbour; the kind of bond: one to the solid; the earlier steps' gas: HF)", "what_changes": "the number of earlier steps on that atom", "here": "0, (*O)₃SiF, bond to *O (a back bond)"}], "method": {"slab": "The slab was cut from the bulk crystal, with two sheets of tetrahedra. Its lowest layers are held at the bulk's places, and their cut bonds are capped with H. Its top was annealed with the learned potential PET-MAD-S 1.6, and r²SCAN+rVV10 then chose among several forms. For this record DFT relaxed all but the 40 held atoms of the slab's 104 (Si₃₂H₈O₅₆F₈), in a periodic cell of 12.86 by 12.86 Å at 99° (1.63 nm²) that is 22.5 Å high. The cell's sides and the held atoms' places were set beforehand, with our DFT code, another plane-wave PAW code.", "dft": "Plane-wave PAW DFT in VASP 6.6.1, with a cutoff of 500 eV, the Γ point alone, Gaussian smearing of 0.01 eV and a dipole correction. Each gas is one molecule in a box, at the same cutoff. The PAW datasets are VASP's F_GW_new, H_GW, O_GW_new and Si, whose projectors are applied in real space on slabs. Structures were converged on r²SCAN+rVV10's own forces, to 0.03 eV/Å unless a doubt says otherwise, by our optimiser, in which a learned potential only chooses the next point. Each energy is then a single point from a fresh start, with its total moment held at a whole number. Where a closed shell on a slab had orbitals that polarise easily, or a narrow gap, a start with opposed moments was tried too, and a triplet if that won, if the gap was narrow or, in r²SCAN+rVV10, if one atom had filled and empty levels close together. A molecule with a small gap was tried at other total moments. Other methods began from r²SCAN+rVV10's moments, and on a slab kept an open shell's total. The lowest state is given, and that search can miss a lower one. The values in HSE06-D3(BJ), rev-vdW-DF2 and RPBE are such single points on r²SCAN+rVV10's structures, and not those methods' own minima or saddles. RPBE has no dispersion term, so can put a state that dispersion binds, as it does a large adsorbed molecule, far too high. Short launches in RPBE start each run, seed its spins, and print the charges of r²SCAN+rVV10's orbitals, which they then hold still. Their energies and forces, of which VASP can warn, aren't used. HSE06's exact exchange is on VASP's coarser grid (PRECFOCK = Fast), which by an estimate puts about 1% of such cases off by 0.02 to 0.05 eV, or over 10% of a small value.", "search": "Paths were searched with the potential PET-MAD (PET-MAD-S 1.6, learned from r²SCAN without spin), with D3(BJ) added. From 3 choices of reacting atoms it relaxed 107 poses with the bonds half made, tried to climb from 14 of them to saddles, and drove the bonds from 26 other starts, and found 13 paths, repeats included. One of the lowest paths was then tried in DFT. Each saddle has a negative curvature in DFT, and was followed down on both sides. A lower path, or another reaction altogether, may exist. Any barrier between the gas and the path's start wasn't searched for in DFT. Beside those counts, a second search from 30 new starts, with another learned potential, offered DFT two further paths. Paths that begin after some other reaction were refused. The lowest product was also sought by a second search, from new starts. Products with no other broken bond were also sought from every side of the bond. In a further try DFT led the etchant to the bond along 5 open lines, which PET-MAD had helped to choose. On a line, one of the etchant's atoms was held near points 0.2 Å apart while the rest relaxed roughly, and was then let go. Saddles were sought freely from the humps of any line that ended as asked. Of 5 starts, none gave the step's new bonds with no other change, and none took the etchant to another atom or bond.", "clusters": "A value “on a cluster” is the slab's in HSE06-D3(BJ), plus the named method's less HSE06-D3(BJ)'s on H6FO3Si2, which is cut from each structure around the reacting atoms, with H on its 5 cut bonds. A gas is its own cluster. Those runs are PySCF's, all-electron and scalar-relativistic (X2C), with density fitting and no counterpoise correction. The functionals are in x2c-TZVPPall with added diffuse functions, and the VV10 and rVV10 terms are evaluated on densities that were converged without them. CCSD(T) is on restricted Hartree–Fock orbitals in x2c-TZVPPall, with a frozen core, and without the empty natural orbitals that MP2 and HSE06 hardly fill. MP2 adds those orbitals and the step to x2c-QZVPPall with diffuse functions, without extrapolating. Whatever the cluster leaves out, such as most of a molecule's binding by dispersion, stays the hybrid's. As a test of the cut, the change from r²SCAN+rVV10 to HSE06-D3(BJ) in the barrier differs by 0.01 eV between cluster and slab, or 1% of that value. In six steps of deposition, ωB97M-V's values on a cluster lay a mean 0.07 eV (6%) from its values on the whole slab in our DFT code, mostly binding more, and 0.19 eV (25%) for one adsorption.", "zero_point_terms": "They are harmonic, from the vibrations of 7 atoms at and around the reacting bonds, with all the others held. DFT's are from central differences of 0.03 Å, which soften the turning of an X–H, so that a free H₂'s or HF's reads up to about 200i cm⁻¹. "}, "known_errors": ["For five abstractions of H from silanes and germane by H or Br atoms in the gas, whose measured activation energies are 0.03 to 0.22 eV, r²SCAN+rVV10 and HSE06-D3(BJ) gave no barrier, and CCSD(T) on r²SCAN+rVV10's paths was 67% too low, so all missed our mark. The highest step of one atom's removal didn't predict the measured activation energies of eight whole etches of Si and SiO₂, and missed our mark. Three of those, all by halogens or their atoms, had a stage for which no path to a stable product was found, and the other five were off by 0.8 eV on average (about 80%). These checks, and any counts of repeated searches, are from calculations in our DFT code, another code. The quickest 26 of 28 steps that were searched afresh in both codes had the same sort of outcome, though in one a search found only a part of the path. Their r²SCAN+rVV10 barriers and other energies differed by a mean 0.018 eV (under 2%), and by at most 0.05 eV but for two reaction energies (0.13 and 0.28 eV), whose searches probably found different products. The other 2 weren't compared.", "In a random 44 steps with a whole barrier, a harder search from another seed moved that by a mean 0.04 eV (3%), and lowered no highest saddle by over 0.05 eV, but in two it found only a barrier 0.3 or 0.5 eV (5 or 48%) higher. Of eight with a partial or stray path, it lowered one by 1.05 eV (75% of those barriers' mean). Of 11 with no barrier, it gave a saddle in one. ", "Energies are electronic ones, extrapolated to no smearing, with no zero-point, thermal or entropy terms and no spin–orbit coupling. They hold for this slab and coverage, and the slab's size wasn't varied for this case.", "A radical's barrier depends on the side from which it comes, and even a harder search can miss the best side. "], "doubts": ["Semilocal DFT spreads an unpaired electron too widely, which usually lowers a radical's barriers, and can remove them."], "reacting_bonds": {"mechanism_searched": "The radical binds to O, and the bond parts. An attack on the bond's other atom is another step.", "site_and_mechanism": "directly", "bonds_to_form": ["O78–H105"], "bonds_to_break": ["Si81–O78"]}, "outcome": "One saddle was found on the path.", "values": [{"quantity": "barrier", "definition": "The energy of the saddle less that of the path's start.", "eV": {"r²SCAN+rVV10": 1.65, "CCSD(T) on a cluster": 2.01, "HSE06-D3(BJ)": 1.75, "rev-vdW-DF2": 1.44, "RPBE": 1.49, "ωB97M-V on a cluster": 1.89}, "agreement": "The slab's 3 methods with dispersion span 0.31 eV, or 19% of r²SCAN+rVV10's value.", "zero_point_term_to_add_eV": {"r²SCAN+rVV10": 0.05}}, {"quantity": "saddle's energy from the gas", "definition": "The energy of the saddle less that of the reactants apart. It's negative where the saddle lies below the gas's level.", "eV": {"r²SCAN+rVV10": 1.57, "CCSD(T) on a cluster": 1.99, "HSE06-D3(BJ)": 1.72, "rev-vdW-DF2": 1.37, "RPBE": 1.57, "ωB97M-V on a cluster": 1.9}, "agreement": "The slab's 3 methods with dispersion agree on the sign, and span 0.35 eV, or 22% of r²SCAN+rVV10's value. RPBE, without dispersion, has the same sign as r²SCAN+rVV10.", "zero_point_term_to_add_eV": {"r²SCAN+rVV10": 0.08}}, {"quantity": "reverse barrier", "definition": "The energy of the saddle less that of the path's end.", "eV": {"r²SCAN+rVV10": 0.6, "CCSD(T) on a cluster": 0.71, "HSE06-D3(BJ)": 0.66, "rev-vdW-DF2": 0.6, "RPBE": 0.62, "ωB97M-V on a cluster": 0.68}, "agreement": "The slab's 3 methods with dispersion span 0.06 eV, or 10% of r²SCAN+rVV10's value.", "zero_point_term_to_add_eV": {"r²SCAN+rVV10": -0.15}}, {"quantity": "largest rise", "definition": "Each method's own largest rise from one state to a later one, between the reactants and the products, among the states that it calculated. In r²SCAN+rVV10 it's from the path's start to the saddle.", "eV": {"r²SCAN+rVV10": 1.65, "CCSD(T) on a cluster": 2.01, "HSE06-D3(BJ)": 1.75, "rev-vdW-DF2": 1.44, "RPBE": 1.57, "ωB97M-V on a cluster": 1.9}, "agreement": "The slab's 3 methods with dispersion span 0.31 eV, or 19% of r²SCAN+rVV10's value.", "zero_point_term_to_add_eV": {"r²SCAN+rVV10": 0.05}}, {"quantity": "adsorption energy", "definition": "The energy of the path's start less that of the reactants apart. It's negative where the gas binds, before it reacts. Only places near the reacting sites were searched.", "eV": {"r²SCAN+rVV10": -0.08, "CCSD(T) on a cluster": -0.02, "HSE06-D3(BJ)": -0.03, "rev-vdW-DF2": -0.07, "RPBE": 0.08, "ωB97M-V on a cluster": 0.0}, "agreement": "The slab's 3 methods with dispersion agree on the sign, and span 0.05 eV. RPBE, without dispersion, has the opposite sign to r²SCAN+rVV10.", "zero_point_term_to_add_eV": {"r²SCAN+rVV10": 0.03}}, {"quantity": "reaction energy", "definition": "The energy of the path's end less that of the reactants apart. It's negative where the step releases energy. The product is the minimum in which this path ends, and may not be the lowest.", "eV": {"r²SCAN+rVV10": 0.97, "CCSD(T) on a cluster": 1.28, "HSE06-D3(BJ)": 1.06, "rev-vdW-DF2": 0.77, "RPBE": 0.95, "ωB97M-V on a cluster": 1.22}, "agreement": "The slab's 3 methods with dispersion agree on the sign, and span 0.29 eV, or 30% of r²SCAN+rVV10's value. RPBE, without dispersion, has the same sign as r²SCAN+rVV10.", "zero_point_term_to_add_eV": {"r²SCAN+rVV10": 0.23}}, {"quantity": "reaction energy to the lowest product found", "definition": "The same equation's energy, to the lowest product of a separate search over sites and conformers, which a learned potential proposed and DFT relaxed. No path to that product was calculated. This case's series take this value. Its route or site: directly. In it O57 is bonded to H105 and Si53; Si81 is bonded to F101, O85 and O78; H105 is bonded to O57.", "eV": {"r²SCAN+rVV10": 0.7, "HSE06-D3(BJ)": 0.75, "rev-vdW-DF2": 0.48, "RPBE": 0.62}, "agreement": "The slab's 3 methods with dispersion agree on the sign, and span 0.27 eV, or 39% of r²SCAN+rVV10's value. RPBE, without dispersion, has the same sign as r²SCAN+rVV10."}], "rate_constants": {"about": "log₁₀ of rates in s⁻¹ over one saddle at one site, by harmonic transition-state theory. Each takes its method's energies, and r²SCAN+rVV10's quantum vibrations of the atoms that the zero-point terms cover, with those under 50 cm⁻¹ raised to that. The spread is that of the methods with dispersion. It isn't the whole error, since tunnelling, other paths, anharmonic motion and the other atoms' entropy are left out. None is given where a barrier is too low for the theory, or from a molecule that the method binds by under 3kT. They haven't been checked against measurements, and aren't rates of growth or etching.", "tables": [{"of": "From the gas over the saddle. It's for a free site and an ideal gas at 1 Torr, and holds while adsorbed molecules mostly desorb again. None is given where they would mostly fill the site.", "rates": [{"celsius": 25, "log10_per_second": {"r²SCAN+rVV10": -22.3, "CCSD(T) on a cluster": -29.4, "HSE06-D3(BJ)": -24.9, "rev-vdW-DF2": -18.9, "RPBE": -22.3, "ωB97M-V on a cluster": -27.8}, "spread_in_decades": 10.5}, {"celsius": 250, "log10_per_second": {"r²SCAN+rVV10": -10.5, "CCSD(T) on a cluster": -14.5, "HSE06-D3(BJ)": -12.0, "rev-vdW-DF2": -8.6, "RPBE": -10.5, "ωB97M-V on a cluster": -13.6}, "spread_in_decades": 5.9}, {"celsius": 600, "log10_per_second": {"r²SCAN+rVV10": -4.2, "CCSD(T) on a cluster": -6.6, "HSE06-D3(BJ)": -5.1, "rev-vdW-DF2": -3.1, "RPBE": -4.2, "ωB97M-V on a cluster": -6.1}, "spread_in_decades": 3.5}]}, {"of": "Backwards from the path's end over the saddle.", "rates": [{"celsius": 25, "log10_per_second": {"r²SCAN+rVV10": 4.6, "CCSD(T) on a cluster": 2.8, "HSE06-D3(BJ)": 3.5, "rev-vdW-DF2": 4.5, "RPBE": 4.2, "ωB97M-V on a cluster": 3.3}, "spread_in_decades": 1.8}, {"celsius": 250, "log10_per_second": {"r²SCAN+rVV10": 7.9, "CCSD(T) on a cluster": 6.9, "HSE06-D3(BJ)": 7.3, "rev-vdW-DF2": 7.9, "RPBE": 7.7, "ωB97M-V on a cluster": 7.2}, "spread_in_decades": 1.0}, {"celsius": 600, "log10_per_second": {"r²SCAN+rVV10": 9.7, "CCSD(T) on a cluster": 9.1, "HSE06-D3(BJ)": 9.3, "rev-vdW-DF2": 9.7, "RPBE": 9.6, "ωB97M-V on a cluster": 9.3}, "spread_in_decades": 0.6}]}]}, "states": {"about": "All of these are r²SCAN+rVV10's, unless a key names another method. An atom's number is its place in the cell, and a bonded neighbour is any atom within about 1.3 times the sum of the covalent radii, which at a saddle can be a mere contact. Energies count from the surface before the step, with any arriving gas far away. An imaginary wavenumber is from DFT's curvature along a direction that the optimiser's model gave, so its size is roughly a lower limit. Stiff vibrations are the harmonic ones above 1300 cm⁻¹, of the atoms around the reacting bonds alone. An atom's moment is that within its Voronoi cell. A slab's gap and edges are those of the whole thin slab at its k-points, surface states and underside included, so they aren't the material's own. The dipole is the whole cell's, and is positive where its positive end is on top. Bader's charges are from VASP's smooth valence density, in basins that critic2 found, and in tests lay up to 0.23 e from those of our DFT code (about 6% of Si's, and 10% of H's). ", "in_order": [{"state": "the surface before the step", "is": "a minimum", "lengths_Å": {"Si81–O78": 1.61}, "bonded_neighbours_Å": {"O78": "Si81 1.61, Si54 1.61", "Si81": "F101 1.57, O85 1.61, O78 1.61, O57 1.62"}, "bader_charges_e": {"O78": -1.62, "Si81": 3.26}, "gap_eV": {"r²SCAN+rVV10": 7.07, "HSE06-D3(BJ)": 8.23}, "band_edges_from_the_vacuum_eV": {"r²SCAN+rVV10": {"highest_filled": -9.39, "lowest_empty": -2.33}, "HSE06-D3(BJ)": {"highest_filled": -10.3, "lowest_empty": -2.07}}, "dipole_e_Å": -1.08, "angles_deg": {"Si81–O78–Si54": 140}}, {"state": "the arriving gas", "is": "an atom of H", "bonded_neighbours_Å": {"H105": "none"}, "bader_charges_e": {"H105": 0.0}, "moments_muB": {"molecule": 1.0, "H105": 1.0}}, {"state": "the path's start", "is": "a minimum", "energy_eV": -0.08, "lengths_Å": {"O78–H105": 3.1, "Si81–O78": 1.61}, "bonded_neighbours_Å": {"O78": "Si81 1.61, Si54 1.61", "Si81": "F101 1.57, O85 1.61, O78 1.61, O57 1.62", "H105": "none"}, "bader_charges_e": {"O78": -1.63, "Si81": 3.26, "H105": 0.01}, "moments_muB": {"cell": 1.0, "H105": 0.96}, "gap_eV": {"r²SCAN+rVV10": 5.14, "HSE06-D3(BJ)": 6.89}, "dipole_e_Å": -1.07}, {"state": "the saddle", "is": "a saddle", "energy_eV": 1.57, "lengths_Å": {"O78–H105": 1.22, "Si81–O78": 1.98}, "angles_deg": {"Si81–O78–H105": 61}, "imaginary_wavenumber_per_cm": 922, "stiff_vibrations_per_cm": [1536], "bonded_neighbours_Å": {"O78": "H105 1.22, Si54 1.65, Si81 1.98", "Si81": "F101 1.60, O85 1.62, O57 1.63, O78 1.98, H105 1.74", "H105": "O78 1.22, Si81 1.74"}, "bader_charges_e": {"O78": -1.41, "Si81": 2.95, "H105": 0.13}, "moments_muB": {"cell": 1.0, "H105": 0.38, "O78": 0.27, "Si81": 0.19}, "gap_eV": {"r²SCAN+rVV10": 2.42, "HSE06-D3(BJ)": 3.17}, "dipole_e_Å": -1.04}, {"state": "the path's end", "is": "a minimum", "energy_eV": 0.97, "lengths_Å": {"O78–H105": 0.96, "Si81–O78": 2.49}, "stiff_vibrations_per_cm": [3786], "bonded_neighbours_Å": {"O78": "H105 0.96, Si54 1.63", "Si81": "F101 1.60, O85 1.63, O57 1.65", "H105": "O78 0.96"}, "bader_charges_e": {"O78": -1.48, "Si81": 2.49, "H105": 0.68}, "moments_muB": {"cell": 1.0, "Si81": 0.67}, "gap_eV": {"r²SCAN+rVV10": 2.85, "HSE06-D3(BJ)": 3.44}, "dipole_e_Å": -0.97}]}, "structures": {"about": "Positions in Å of the reacting groups and the atoms that hold them, with the vacuum along +z. The minima and saddles are r²SCAN+rVV10's. The slab is periodic in its plane, so two bonded atoms may be printed a cell apart.", "the path's start": "Si54 4.71 0.36 11.32; O57 7.38 -1.67 11.74; O78 5.93 0.40 12.38; Si81 7.23 -0.45 12.80; O85 8.55 0.47 12.83; F101 7.02 -1.03 14.24; H105 7.01 2.36 14.53", "the saddle": "Si54 4.74 0.40 11.32; O57 7.42 -1.63 11.79; O78 6.01 0.56 12.35; Si81 7.45 -0.60 13.06; O85 8.60 0.51 12.89; F101 7.91 -1.49 14.30; H105 5.91 0.09 13.48", "the path's end": "Si54 4.73 0.45 11.32; O57 7.51 -1.73 11.95; O78 6.00 0.72 12.31; Si81 7.71 -0.80 13.30; O85 8.73 0.41 12.92; F101 8.46 -1.68 14.40; H105 5.83 1.13 13.16"}, "run_times": ["search for the step's paths with the learned potential PET-MAD and D3(BJ) (105 atoms): 2,230 s on 16 vCPUs (Intel Xeon).", "starts for a second search with the learned potential PET-MAD and D3(BJ) (105 atoms): 263 s on 8 vCPUs (AMD EPYC).", "searches for saddles and their ends with a learned potential, and not DFT (105 atoms): 61 s on one shared H100.", "single points on a second search's paths with the learned potential PET-MAD and D3(BJ) (105 atoms): 46 s on 4 vCPUs (AMD EPYC).", "search for the lowest product with the learned potential PET-MAD and D3(BJ) (105 atoms): 482 s on 16 vCPUs (AMD EPYC).", "first guesses at the step's saddles with the learned potential PET-MAD and D3(BJ) (105 atoms): 305 s on 16 vCPUs (AMD EPYC).", "relaxations with a learned potential, and not DFT (105 atoms): 43 s on one shared H100.", "checks of the proposed structures with the learned potential PET-MAD and D3(BJ) (105 atoms): 16 s on 8 vCPUs (AMD EPYC).", "search for open lines to the bond with the learned potential PET-MAD and D3(BJ) (105 atoms): 146 s on 16 vCPUs (Intel Xeon).", "search for an intact product with the learned potential PET-MAD and D3(BJ) (105 atoms): 307 s on 16 vCPUs (Intel Xeon).", "single points of a molecule or a capped cluster in HSE06-D3(BJ), ωB97M-V, r²SCAN+rVV10, in a triple-zeta basis, in PySCF, 5 runs (1 to 12 atoms): 7 to 139 s each on 8 vCPUs (Intel Xeon).", "CCSD(T) of a molecule or a capped cluster in a triple-zeta basis, with MP2 in a quadruple-zeta one, in PySCF, 2 runs (1 to 11 atoms): 4 to 92 s each on 8 vCPUs (AMD EPYC, Intel Xeon).", "CCSD(T) of a molecule or a capped cluster in a triple-zeta basis, with MP2 in a quadruple-zeta one, in PySCF, 3 runs (12 atoms): 347 to 757 s each on 16 vCPUs (AMD EPYC, Intel Xeon)."]}